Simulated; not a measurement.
{"material": "amorphous SiO₂/largely crystalline HfO₂ with an oxide layer of Bi, at 3.6×10¹⁴ cations/cm²", "family": "thinner and thicker dipole layers between amorphous silica and largely crystalline hafnia", "design": {"dopant": "Bi", "codopant": null, "share": 50, "cations": 4}, "added_cations_1e14_per_cm2": {"Bi": 3.63}, "method": "Learned potentials made this structure. NEP89 quenched the two films, and PET-MAD relaxed them, and then, with every mass set to 25 u, melted the middle of the stack at 5000 K, held it at 3200 K for 4.5 ps, cooled it to 1400 K in 9 ps and then to 100 K, and relaxed it. r²SCAN at 500 eV (PAW, Γ point, dipole correction) then relaxed it for up to 12 steps, towards 0.12 eV/Å. Atoms tagged 0 stayed where the potentials put them, and those tagged 2 moved as one body. The undoped stacks' and crystalline oxides' values were calculated beforehand in the DFT code, with the same PAW files. A threshold shift is the vacuum step of a blank, which is the same stack with a layer of HfO₂, less this stack's. The blank's layer has as many cations as this one. What HSE06 adds to the blank is taken from a blank with eight. No cell was tested for whether bonds still join the silica to the hafnia.", "check_against_measurements": "At this dose the method failed its check. With La, Al and Y, mean shifts from the blank were 0.165 V off, where predicting no shift gives 0.166, though the three came out in the measured order. From the stack with no layer, which wasn't the check's zero, they were 0.05 V off. The measured values were interpolated or scaled from other doses, and the other elements and quantities are unchecked at this one. No measured shift was compared for Bi.", "limits": "There is no silicon channel, gate metal or fixed charge, and the layer was put at the interface by hand. The potentials have no explicit long-range electrostatics. PET-MAD's energies favour large dipoles more than r²SCAN's do, so it probably exaggerates differences between layers. The slab's free faces can set its gap. The melt's height is fixed by an assumed volume for each oxide, which the added thickness mostly repeats.", "note": "This is one small glass. Its step scatters from glass to glass by 0.6 to 1.2 V, depending on the layer, so only the mean of many is a prediction. A state's shares are as the DFT code divides it among the atoms, and another division would give other shares.", "zero_of_the_shifts": "The blank only adds HfO₂ to HfO₂, which should shift nothing, yet its vacuum step lies 0.21 ± 0.05 V from that of the stack with no layer, for an unknown cause. So the zero of these shifts is unsure by about that much, and those from the blank were mostly more negative than the measured ones.", "threshold_shift_of_all_cells_V": {"mean": -0.483, "standard_error": 0.069, "cells": 128, "mean_from_the_stack_with_no_layer": -0.269}, "r2SCAN": {"vacuum_step_hafnia_less_silica_eV": -1.256, "slab_gap_eV": 3.956, "highest_filled_state_shares": {"Si": 0.01, "O": 0.9, "Hf": 0.02, "Bi": 0.07}, "lowest_empty_state_shares": {"Si": 0.02, "O": 0.46, "Hf": 0.09, "Bi": 0.43}, "threshold_shift_V": -0.456, "largest_force_left_eV_per_angstrom": 0.088, "dopants": {"Bi": {"effective_coordination_number": 3.35, "oxygen_bond_angstrom": 2.161, "share_of_its_oxygens_on_Si": 0.33, "share_of_its_oxygens_on_Hf": 0.5}}, "Si_O_Si_bridges": 44, "oxygens_on_one_Si": 8, "O_O_bonds": 0}, "structure_from_the_learned_potentials": {"cell_angstrom": [10.5, 10.5, 29.0], "elements": "Si O Si O O O O Si Si Si O Si Si O O O O O Si O O O Si Si O O Si O O Si Si O Si O O O O O Si O O Si O O O O O Si Si O O O O Si Si O O O O O O Si Si O O O O Si O Si O O O Hf Hf O Hf Hf O Hf Hf O O O O O O O O O Hf Hf Hf O O O O O O O Hf Hf Hf Hf O O O O Hf O O O Hf O O Hf O O O O O Hf O O O O O Hf O O O O Hf O Hf Hf Hf Hf O O O O O Hf Bi Bi O O Bi O Bi O O O", "tags": "1111100100001101100111010101011000010011100001010010110000011100101110112221112112112111112221111212111212121111121222121121221211121111121112211111111111", "positions_angstrom": [[6.117, 6.101, 9.815], [9.213, 9.708, 12.683], [2.478, 2.602, 10.398], [2.879, 0.354, 12.813], [8.737, 7.198, 12.881], [4.228, 0.771, 6.33], [3.615, 0.023, 8.684], [0.301, 6.615, 10.411], [8.544, 1.323, 6.446], [1.654, 8.799, 6.95], [7.317, 7.693, 6.427], [6.32, 3.353, 6.482], [7.566, 4.207, 14.566], [6.392, 2.523, 10.663], [10.498, 6.438, 8.871], [7.9, 4.662, 13.022], [9.765, 5.58, 11.194], [3.289, 8.769, 6.781], [4.272, 9.977, 7.299], [7.034, 6.207, 11.145], [0.308, 1.263, 12.613], [7.464, 5.585, 15.469], [1.027, 1.058, 6.161], [5.495, 3.051, 9.442], [3.034, 5.487, 8.347], [3.999, 2.591, 9.858], [7.544, 6.204, 7.07], [10.466, 8.06, 11.068], [8.376, 9.32, 8.31], [4.365, 10.191, 13.059], [6.72, 1.092, 11.322], [3.107, 3.1, 7.456], [0.102, 6.146, 7.291], [7.594, 2.522, 5.897], [7.888, 10.376, 6.03], [8.074, 1.384, 12.199], [9.104, 5.886, 6.763], [1.35, 9.315, 8.492], [1.858, 1.628, 13.006], [9.698, 0.359, 10.34], [1.931, 6.621, 10.479], [2.081, 4.222, 7.991], [1.308, 1.248, 7.767], [0.946, 4.78, 6.984], [2.177, 1.953, 5.383], [2.316, 2.836, 11.99], [8.712, 1.345, 8.09], [8.35, 5.844, 12.035], [7.343, 9.203, 7.03], [6.665, 4.953, 6.489], [5.468, 0.395, 12.067], [1.139, 9.95, 5.903], [7.15, 0.168, 10.057], [3.394, 6.042, 9.921], [8.544, 0.18, 9.214], [5.803, 9.532, 7.422], [6.145, 2.661, 7.96], [0.892, 7.412, 6.642], [7.179, 6.339, 8.648], [6.201, 3.351, 14.869], [1.609, 3.646, 9.472], [9.491, 0.624, 11.956], [2.012, 0.276, 8.878], [4.918, 3.121, 5.645], [3.825, 5.396, 11.385], [10.025, 1.533, 5.801], [1.879, 1.08, 10.245], [9.945, 8.289, 12.575], [5.531, 4.64, 9.497], [3.613, 2.255, 6.156], [4.743, 7.004, 9.685], [0.513, 8.158, 13.771], [2.049, 9.681, 21.768], [9.055, 8.01, 22.898], [0.316, 5.573, 21.29], [0.301, 6.337, 19.313], [9.066, 2.691, 20.681], [9.28, 2.554, 16.793], [9.064, 4.584, 21.796], [3.993, 5.752, 16.746], [5.512, 7.888, 19.187], [7.306, 6.765, 23.026], [5.502, 1.779, 18.691], [7.298, 1.118, 20.478], [5.553, 1.618, 22.472], [2.114, 9.798, 17.876], [8.89, 6.982, 17.51], [5.663, 4.382, 17.494], [10.321, 5.916, 15.448], [5.608, 9.79, 17.711], [3.796, 0.282, 22.305], [7.297, 0.282, 22.317], [5.552, 8.018, 22.892], [3.802, 8.95, 19.454], [3.804, 3.654, 20.247], [3.501, 3.799, 16.463], [2.097, 1.771, 18.646], [3.807, 9.204, 23.608], [9.123, 1.778, 18.767], [9.056, 1.614, 22.488], [0.322, 0.257, 18.585], [2.102, 2.363, 16.496], [3.824, 0.368, 18.559], [3.816, 5.576, 21.288], [3.6, 8.19, 16.187], [2.054, 1.618, 22.47], [7.242, 6.342, 19.398], [2.044, 7.111, 21.092], [7.289, 5.547, 17.498], [3.795, 1.106, 20.483], [7.328, 1.629, 16.832], [9.015, 9.839, 18.091], [2.061, 2.667, 20.653], [5.566, 4.59, 21.785], [2.135, 6.265, 17.447], [0.294, 0.28, 22.315], [5.546, 7.11, 21.086], [3.805, 6.763, 23.029], [4.197, 5.974, 14.801], [0.301, 9.2, 23.617], [1.914, 2.084, 14.537], [7.317, 0.428, 18.546], [7.295, 9.203, 23.617], [3.848, 1.242, 16.69], [2.065, 4.588, 21.787], [0.306, 6.759, 23.035], [7.311, 3.652, 20.247], [7.32, 5.574, 21.288], [0.318, 3.657, 20.245], [4.839, 10.492, 14.587], [3.85, 6.38, 19.331], [5.554, 9.683, 21.756], [5.441, 2.608, 16.572], [0.399, 8.897, 19.538], [0.168, 5.551, 17.329], [9.049, 8.041, 19.227], [5.548, 2.69, 20.664], [2.051, 8.013, 22.897], [8.868, 4.34, 17.731], [7.22, 8.966, 19.539], [0.352, 1.09, 20.484], [9.058, 7.107, 21.09], [9.049, 9.677, 21.771], [2.103, 7.709, 19.046], [1.911, 9.42, 15.687], [9.349, 7.695, 15.394], [8.797, 3.265, 15.039], [0.656, 3.664, 16.98], [5.532, 8.816, 15.696], [0.288, 1.108, 16.671], [3.184, 6.644, 13.082], [5.666, 6.985, 17.346], [0.486, 8.289, 16.633], [4.267, 8.556, 12.939]]}, "structure_after_r2SCAN": {"cell_angstrom": [10.5, 10.5, 29.0], "elements": "Si O Si O O O O Si Si Si O Si Si O O O O O Si O O O Si Si O O Si O O Si Si O Si O O O O O Si O O Si O O O O O Si Si O O O O Si Si O O O O O O Si Si O O O O Si O Si O O O Hf Hf O Hf Hf O Hf Hf O O O O O O O O O Hf Hf Hf O O O O O O O Hf Hf Hf Hf O O O O Hf O O O Hf O O Hf O O O O O Hf O O O O O Hf O O O O Hf O Hf Hf Hf Hf O O O O O Hf Bi Bi O O Bi O Bi O O O", "tags": "1111100100001101100111010101011000010011100001010010110000011100101110112221112112112111112221111212111212121111121222121121221211121111121112211111111111", "positions_angstrom": [[6.109, 6.11, 9.809], [9.22, 9.72, 12.674], [2.488, 2.603, 10.382], [2.912, 0.335, 12.771], [8.738, 7.215, 12.851], [4.228, 0.771, 6.33], [3.615, 0.023, 8.684], [0.311, 6.633, 10.401], [8.544, 1.323, 6.446], [1.654, 8.799, 6.95], [7.317, 7.693, 6.427], [6.32, 3.353, 6.482], [7.636, 4.178, 14.496], [6.406, 2.546, 10.662], [10.498, 6.438, 8.871], [7.936, 4.648, 12.958], [9.78, 5.598, 11.182], [3.289, 8.769, 6.781], [4.272, 9.977, 7.299], [7.026, 6.224, 11.138], [0.341, 1.248, 12.604], [7.551, 5.549, 15.412], [1.027, 1.058, 6.161], [5.503, 3.06, 9.44], [3.034, 5.487, 8.347], [4.006, 2.591, 9.841], [7.544, 6.204, 7.07], [10.453, 8.087, 11.021], [8.376, 9.32, 8.31], [4.396, 10.176, 13.02], [6.743, 1.116, 11.317], [3.107, 3.1, 7.456], [0.102, 6.146, 7.291], [7.594, 2.522, 5.897], [7.888, 10.376, 6.03], [8.101, 1.408, 12.187], [9.104, 5.886, 6.763], [1.35, 9.315, 8.492], [1.897, 1.612, 12.967], [9.705, 0.362, 10.333], [1.94, 6.642, 10.473], [2.081, 4.222, 7.991], [1.308, 1.248, 7.767], [0.946, 4.78, 6.984], [2.177, 1.953, 5.383], [2.338, 2.837, 11.974], [8.712, 1.345, 8.09], [8.359, 5.86, 12.002], [7.343, 9.203, 7.03], [6.665, 4.953, 6.489], [5.503, 0.399, 12.054], [1.139, 9.95, 5.903], [7.157, 0.183, 10.055], [3.394, 6.053, 9.912], [8.544, 0.18, 9.214], [5.803, 9.532, 7.422], [6.145, 2.661, 7.96], [0.892, 7.412, 6.642], [7.179, 6.339, 8.648], [6.273, 3.321, 14.803], [1.609, 3.65, 9.47], [9.511, 0.634, 11.947], [2.012, 0.276, 8.878], [4.918, 3.121, 5.645], [3.835, 5.386, 11.362], [10.025, 1.533, 5.801], [1.88, 1.086, 10.239], [9.948, 8.302, 12.533], [5.525, 4.65, 9.488], [3.613, 2.255, 6.156], [4.737, 7.017, 9.677], [0.552, 8.153, 13.696], [2.147, 9.638, 21.689], [9.153, 7.967, 22.819], [0.414, 5.53, 21.211], [0.386, 6.3, 19.236], [9.162, 2.648, 20.61], [9.371, 2.517, 16.702], [9.162, 4.541, 21.716], [4.089, 5.721, 16.694], [5.616, 7.853, 19.108], [7.403, 6.722, 22.947], [5.599, 1.736, 18.628], [7.401, 1.085, 20.404], [5.651, 1.575, 22.393], [2.206, 9.774, 17.795], [8.976, 6.943, 17.445], [5.769, 4.33, 17.426], [10.41, 5.885, 15.38], [5.708, 9.753, 17.627], [3.894, 0.239, 22.226], [7.395, 0.239, 22.238], [5.65, 7.975, 22.812], [3.897, 8.911, 19.368], [3.9, 3.614, 20.176], [3.594, 3.771, 16.403], [2.188, 1.735, 18.585], [3.905, 9.161, 23.529], [9.218, 1.735, 18.685], [9.153, 1.571, 22.409], [0.409, 0.225, 18.516], [2.197, 2.34, 16.445], [3.924, 0.333, 18.492], [3.914, 5.534, 21.209], [3.673, 8.138, 16.149], [2.152, 1.575, 22.391], [7.335, 6.312, 19.323], [2.142, 7.068, 21.012], [7.383, 5.495, 17.433], [3.89, 1.069, 20.41], [7.42, 1.592, 16.76], [9.113, 9.796, 18.015], [2.159, 2.625, 20.587], [5.664, 4.548, 21.706], [2.225, 6.205, 17.392], [0.392, 0.237, 22.236], [5.644, 7.067, 21.007], [3.903, 6.72, 22.95], [4.293, 5.955, 14.746], [0.399, 9.157, 23.538], [1.99, 2.068, 14.495], [7.417, 0.393, 18.471], [7.393, 9.16, 23.538], [3.935, 1.211, 16.633], [2.162, 4.545, 21.708], [0.404, 6.716, 22.956], [7.409, 3.617, 20.168], [7.418, 5.531, 21.209], [0.415, 3.619, 20.168], [4.873, 10.466, 14.549], [3.961, 6.337, 19.24], [5.652, 9.64, 21.677], [5.532, 2.564, 16.501], [0.503, 8.864, 19.46], [0.257, 5.508, 17.258], [9.144, 8.006, 19.154], [5.649, 2.65, 20.596], [2.149, 7.97, 22.818], [8.956, 4.289, 17.65], [7.311, 8.942, 19.472], [0.438, 1.055, 20.412], [9.156, 7.064, 21.011], [9.147, 9.634, 21.692], [2.198, 7.669, 18.968], [1.998, 9.382, 15.627], [9.442, 7.675, 15.349], [8.873, 3.236, 14.96], [0.741, 3.632, 16.888], [5.595, 8.765, 15.605], [0.384, 1.067, 16.602], [3.232, 6.626, 13.06], [5.775, 6.952, 17.263], [0.588, 8.236, 16.583], [4.304, 8.541, 12.904]]}, "run_times": ["melt and quench of 2 cells with the learned potential PET-MAD, 64 runs (154 atoms): 1,754 to 5,091 s each on 4 vCPUs (AMD EPYC, Intel Xeon).", "r²SCAN relaxation, 128 runs (154 atoms): 95 to 1,143 s each on 16 vCPUs (AMD EPYC, Intel Xeon).", "HSE06 single point, 4 runs (154 atoms): 344 to 1,081 s each on 16 vCPUs (AMD EPYC, Intel Xeon)."]}